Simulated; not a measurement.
{"formula": "ErSeI", "space_group": "Pmmn", "property": "dielectric response", "method": {"name": "r²SCAN perturbation theory for the field, and r²SCAN+rVV10 finite displacements for the vibrations, at 0 K", "program": "our DFT code", "known_error": "In our tests against measurements, in r²SCAN, electronic permittivities of main-group and closed-shell compounds were typically 4% too high (65 crystals), and static ones under 20 were 4% off (85, mostly measured at room temperature), but no tested crystal had 4f in the core without being an oxide."}, "notes": ["The indices and the reflectance, at normal incidence, hold well below the gap and above the vibrations, and the polarisability is by Clausius and Mossotti's relation. A single permittivity is a mean over directions, and the single index and the reflectance follow from the mean electronic permittivity. The principal indices are listed lowest first, and the birefringence is their spread.", "Tensors have x along a and y in the plane of a and b, and a Born tensor is that of the atom at its site's listed position, with a row for each direction of the field.", "The listed frequencies are harmonic, at Γ and transverse, with each degenerate set given once. Stability away from Γ wasn't calculated.", "The values leave out spin–orbit coupling.", "The remaining notes are on the crystal's structure and ground state.", "Er is calculated as trivalent, with its 4f electrons held in the core, so their moment and levels are left out. Its PAW file is pslibrary's, regenerated with an added f projector that was set by agreement with VASP.", "The gap in r²SCAN+rVV10 is usually too narrow, but the 4f levels that are left out, above all Pr's and Tb's, can really lie inside a wide gap, and make the real one narrower still.", "With spin–orbit coupling a gap in r²SCAN+rVV10 is usually too narrow, so it needn't be nearer the real one than the gap without.", "The ground state's values with spin–orbit coupling are our DFT code's without it, plus the changes that VASP finds in r²SCAN, since our DFT code can't add it with our PAW files that hold 4f electrons in the core."], "caution": "The crystal's structure or ground state is in some doubt; see the notes after the results.", "values": {"static_permittivity": 10.1, "electronic_permittivity": 5.05, "ionic_permittivity": 5.06, "refractive_index": 2.25, "principal_refractive_indices": [2.081, 2.321, 2.328], "birefringence": 0.247, "reflectance_below_the_gap": 0.147, "electronic_polarisability_Å3_per_formula_unit": 14.0, "static_permittivity_tensor": [[12.1, 0, 0], [0, 12.6, 0], [0, 0, 5.63]], "electronic_permittivity_tensor": [[5.42, 0, 0], [0, 5.39, 0], [0, 0, 4.33]], "born_charges_e": [{"site": "Er", "mean": 3.63, "tensor": [[4.15, 0, 0], [0, 4.22, 0], [0, 0, 2.52]]}, {"site": "Se", "mean": -2.42, "tensor": [[-2.28, 0, 0], [0, -3.71, 0], [0, 0, -1.26]]}, {"site": "I", "mean": -1.21, "tensor": [[-1.87, 0, 0], [0, -0.51, 0], [0, 0, -1.26]]}], "infrared_active_frequencies_cm-1": [41, 96, 130, 131, 165, 167], "permittivity_that_each_adds": [0.8, 0.78, 1.44, 0.08, 1.61, 0.36], "other_optical_frequencies_cm-1": [52, 54, 60, 75, 103, 134, 141, 164, 198], "highest_polar_longitudinal_frequency_cm-1": 228}, "structure": {"origin_choice": 2, "cell": {"a": 4.162, "b": 5.569, "c": 8.831}, "sites": [["Er", "2a", 0.25, 0.25, 0.1246], ["Se", "2b", 0.25, 0.75, 0.0919], ["I", "2b", 0.25, 0.75, 0.6314]], "relaxed_in": "r²SCAN+rVV10", "starting_structure": "a calculated one from the Materials Project"}, "ground_state": {"method": "r²SCAN+rVV10", "program": "our DFT code", "energy_above_hull_meV_per_atom": 0, "magnetic_order_without_4f_moments": "none"}, "notes_on_the_results": {"notes": ["Light that passes straight through the layers has indices of 2.321 and 2.328, which differ by 0.008.", "For a field straight across the layers the static permittivity is 5.63. Of the 5.06 that the ions add to the mean permittivity, 1.61 comes from the vibration at 165 cm⁻¹ (kinetic energy 71% Se and 28% Er), 1.44 from that at 130 cm⁻¹ (69% Se and 31% Er) and 0.80 from that at 41 cm⁻¹ (66% I and 27% Er). The polar vibrations' mean frequency, weighted by what each adds and taken over inverse squares, is 84 cm⁻¹.", "The lowest optical vibration's kinetic energy is 66% I and 27% Er, and the highest one's 90% Se and 10% Er.", "The structure's symmetry forbids piezoelectricity.", "The remaining notes are on the crystal's structure and ground state.", "The ground state's band edges weren't searched for again with spin–orbit coupling, so its gap with that may be too wide."]}, "run_times": {"this_property": ["Our DFT code, r²SCAN+rVV10 finite-difference Γ-point phonons with their ground state (6 atoms, 105 k-points): 2.3 min on 16 vCPUs (Intel Xeon).", "Our DFT code, r²SCAN DFPT permittivity and Born charges with their ground state (6 atoms, 105 k-points, 192-point k-mesh for the field's response in a reduced basis, 720-point k-mesh for the sum of the electric susceptibility): 85 s on 16 vCPUs (AMD EPYC).", "Together these used 59 vCPU-minutes."]}}